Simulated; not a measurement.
{"formula": "LaPd2BiAs", "space_group": "P4/nmm", "property": "Bader charges", "method": {"name": "r²SCAN, with Bader's analysis of the density", "program": "our DFT code", "known_error": "In our tests on over 100 crystals, our DFT code's and VASP's mean charges of an element differed by 0.01 e in the median, and by about 0.3 e at most, in perchlorates, where our DFT code's match a calculation with all the electrons."}, "notes": ["Sites are numbered by element in the order of the structure's list, and are given only where an element's atoms differ by 0.05 e or more.", "A Bader charge is not an oxidation state: in a salt it's usually smaller, and in an alloy it also counts how the atoms share the space.", "Our own script averages the atoms' charges, and gives any maximum of the density on a bond between two like atoms of a non-metal or metalloid to those atoms.", "Electrons between the atoms, as in an electride, count as an atom's unless the density has a maximum there.", "The values leave out spin–orbit coupling."], "structure": {"origin_choice": 2, "cell": {"a": 4.671, "c": 10.221}, "sites": [["La", "2c", 0.25, 0.25, 0.2694], ["Pd", "2a", 0.75, 0.25, 0], ["Pd", "2c", 0.25, 0.25, 0.5952], ["Bi", "2c", 0.25, 0.25, 0.8609], ["As", "2b", 0.75, 0.25, 0.5]], "relaxed_in": "r²SCAN", "starting_structure": "a calculated one from the Open Quantum Materials Database"}, "values": {"mean_charges_e": {"La": 1.62, "Pd": -0.54, "Bi": -0.15, "As": -0.4}, "charges_of_unlike_sites_e": {"Pd1": -0.58, "Pd2": -0.49}, "mean_basin_volumes_Å3": {"La": 23.4, "Pd": 20.5, "Bi": 26.9, "As": 20.2}}, "ground_state": {"method": "r²SCAN", "program": "our DFT code", "energy_above_hull_meV_per_atom": 97, "magnetic_order": "none"}, "run_times": {"this_property": ["Our DFT code, r²SCAN single point with Bader charges (10 atoms, 384 k-points): 37 s on 4 vCPUs (Intel Xeon)."]}}